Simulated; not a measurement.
{"formula": "ScHfCo", "space_group": "C2/m", "property": "relaxed structure and formation energy", "method": {"name": "r²SCAN", "program": "dft", "known_error": "On magnetic metals in our tests, it missed measured formation enthalpies by 0.08 eV per atom and volumes by 2% on average. Its competing phases and elements may have used any of our builds. Put on one zero, their energies agreed within 0.13 meV per atom in nine of ten, but about one magnetic run in fifty ended in another state."}, "notes": ["A learned potential took the relaxation's first steps, and DFT finished it. No distortion of lower symmetry was looked for, except any that an order of spins or orbitals brings, so the crystal may be unstable against one.", "The values with spin–orbit coupling rest on a further run, with no atom moved and the spins started along c. All the others leave it out.", "The hull is built from a list of measured and predicted phases of these elements, in the same method. Most of those were relaxed by a learned potential and then loosely by DFT, which in a few left the potential's cell as it was.", "In our tests the cohesive energies of 22 transition metals missed by 0.4 eV per atom on average, and a compound carries its elements' errors in proportion.", "The states at the Fermi level are averaged over about 0.1 eV.", "The formation energy is relative to hcp Sc (ferromagnetic in r²SCAN, unlike the real metal; the moments lower that metal by about 40 meV per Sc atom), hcp Hf and ferromagnetic fcc Co (lower in r²SCAN than its usual form).", "Our list of phases has no other structure of this formula, so none was compared.", "r²SCAN puts the magnetic metals Cr, Fe and Co too low in energy beside many of their compounds, so one that has been made can seem unstable, most of all where that element is among its competing phases. In our tests, the formation energies of CoSb, Co₂P, Zr₂Co, HfCo₂, FeGe, FeSi and Cr₃Si lay about 0.1 to 0.2 eV per atom above measured ones, but those of Pt's alloys with Cr or Fe (CrPt₃, FePt, FePt₃ and Fe₃Pt) lay about as far below.", "r²SCAN can give a metal moments that are too large, or that the real one lacks, and can choose the wrong order."], "structure": {"cell": {"a": 11.308, "b": 3.281, "c": 7.315, "beta": 124.47}, "sites": [["Sc", "4i", 0.0908, 0, 0.3839], ["Hf", "4i", 0.3393, 0, 0.9337], ["Co", "4i", 0.3683, 0, 0.3036]], "relaxed_in": "r²SCAN", "before_relaxation": {"source": "a calculated one from the Alexandria database", "space_group": "C2/m", "cell": {"a": 10.982, "b": 3.422, "c": 7.211, "beta": 124.46}, "sites": [["Sc", "4i", 0.0877, 0, 0.376], ["Hf", "4i", 0.3333, 0, 0.9261], ["Co", "4i", 0.3655, 0, 0.3103]]}}, "values": {"formation_energy_eV_per_atom": -0.163, "energy_above_hull_meV_per_atom": 112, "cohesive_energy_eV_per_atom": 5.2, "band_gap_eV": 0.0, "states_at_fermi_level_per_eV_per_atom": 0.71, "unenhanced_sommerfeld_coefficient_mJ_per_K2_per_mol_of_atoms": 1.66, "density_g_per_cm3": 8.38, "volume_Å3_per_atom": 18.64, "magnetic_order": "antiferromagnetic", "kind_of_order_is_decided_in_this_method": true, "net_moment_μB_per_formula_unit": 0.0, "formation_energy_with_spin_orbit_eV_per_atom": -0.168, "band_gap_with_spin_orbit_eV": 0.0, "states_at_fermi_level_with_spin_orbit_per_eV_per_atom": 0.71, "dimensions_of_bonding": 3, "is_polar": false, "nearest_neighbours_Å": {"Hf–Co": 2.54, "Sc–Co": 2.63}, "neighbours": {"Sc": "4 Co (2 at 2.63 and 2 at 2.77 Å), 5 Sc (2 at 3.28, 1 at 3.32 and 2 at 3.41 Å) and 5 Hf (2 at 3.28, 2 at 3.32 and 1 at 3.36 Å)", "Hf": "3 Co (1 at 2.54 and 2 at 2.57 Å), 5 Hf (2 at 3.15, 1 at 3.19 and 2 at 3.28 Å) and 5 Sc (2 at 3.28, 2 at 3.32 and 1 at 3.36 Å)", "Co": "3 Hf (1 at 2.54 and 2 at 2.57 Å), 4 Sc (2 at 2.63 and 2 at 2.77 Å) and 1 Co at 2.73 Å"}, "lowest_mixture_of_other_formulas": [{"formula": "HfCo", "space_group": "Pm-3m", "share_of_atoms": 0.667, "formation_energy_eV_per_atom": -0.412, "structure_is_from": "the Materials Project"}, {"formula": "Sc", "share_of_atoms": 0.333}], "energy_above_that_mixture_meV_per_atom": 112}, "run_times": {"relaxation_and_ground_state": ["The learned potential PET-OMat, first guess at the structure, which DFT may not use (6 atoms): 12 s on 4 vCPUs (Intel Xeon).", "r²SCAN single point, 8 runs (6 atoms): from 10 s (288 k-points, light settings) to 29 s (288 k-points, spin-polarised, light settings) on 4 vCPUs, summing to 2.9 min.", "r²SCAN single point, 14 runs (spin-polarised): from 13 s (12 atoms, 144 k-points, light settings) to 39 s (12 atoms, 200 k-points, light settings) on 16 vCPUs (AMD EPYC), summing to 5.4 min.", "r²SCAN relaxation, 5 runs: from 14 s (6 atoms, 375 k-points, 7 steps) to 78 s (12 atoms, 180 k-points, spin-polarised, 8 steps) on 16 vCPUs (AMD EPYC), summing to 3.9 min.", "r²SCAN single point with band energies (12 atoms, 480 k-points, bands at 264 k-points, spin-polarised): 80 s on 16 vCPUs (AMD EPYC).", "r²SCAN single point with density of states (12 atoms, 90 k-points, 720-point k-mesh for the density of states, spin-polarised): 32 s on 16 vCPUs (AMD EPYC).", "r²SCAN+SOC single point with density of states (12 atoms, 90 k-points, 720-point k-mesh for the density of states): 99 s on 16 vCPUs (AMD EPYC).", "Together these used 3.6 vCPU-hours."]}}